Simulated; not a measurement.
{"series": "Selective deposition: each precursor on a layer of SiMe₂(C₂H₄CF₃)(NMe₂) [(dimethylamino)dimethyl(3,3,3-trifluoropropyl)silane] on amorphous HfO₂ with 6.7 OH per nm²", "what_changes": "the precursor", "about": "These values are gathered from the members' own records, and the series may have further members that aren't given here. A pair of members is compared in the methods that have both. The methods disagree on it if two put it in opposite orders, each by more than any stated margin, and it's otherwise too close to tell if one is within that margin. Signs are counted likewise. A percentage is null where the mean size is within the margin. Agreement between methods doesn't show that they're right.", "quantities": [{"quantity": "the whole precursor's adsorption energy on the full layer, in eV", "methods_and_checks": ["Plane-wave PAW DFT on slabs in the DFT code. Learned potentials proposed the structures, r²SCAN+rVV10 converged them, and any other method is a single point on those. Energies have no zero-point terms. Each member has the fastest of its searched reactions, by transition-state theory at 250 °C and 10 Pa, so the sort can change along the series. A product can fall back until its by-product leaves, or until a further step uses it up, which is assumed to take a second. An H atom that splits off an arriving molecule on a metal is assumed not to return. The layer is one packing in a small periodic cell, on an ideal slab, and a missing molecule repeats in every cell. A real layer has a range of gaps, and boundaries and dirt, and can spread aside to make room. A co-reactant can also change it, as by hydrolysing a silane's remaining ligands. So these numbers don't say whether a real film grows. No barrier in a layer has been checked against a measurement. Forty cases on layers were searched again, from another seed and with twice the effort. In r²SCAN+rVV10, 76 bound states moved by 0.06 eV on average (5% of the binding), and three were lower by 0.2 to 0.9 eV. 126 reactions' tops moved by 0.15 eV (13% of their mean distance from the gas's level): 12 were lower by 0.2 to 1.3 eV, and 14 higher by 0.2 to 1.0. So the fastest rate at 250 °C moved over a hundredfold on 17 of 75 faces. Both searches share their potentials and their rules for sites, and can miss the same path. These are calculated steps on ideal slabs, and no forecast of whether or where a film grows, even where the methods agree. A rule that we built on such steps called 22 of 50 published cases of selective deposition rightly (44%), where always saying “no selectivity” gets 25."], "members": [{"member": "Hf(NMe₂)₄ [tetrakis(dimethylamido)hafnium]", "r²SCAN+rVV10": -0.8, "rev-vdW-DF2": -0.65, "optB88-vdW": -1.05, "HSE06-D3(BJ)": -0.85, "ωB97M-V": -0.9}, {"member": "HfCl₄ [hafnium tetrachloride]", "r²SCAN+rVV10": -0.6, "rev-vdW-DF2": -0.52, "optB88-vdW": -0.79, "HSE06-D3(BJ)": -0.8, "ωB97M-V": -0.69}], "agreement": {"margin": 0.1, "all methods": {"on_each_member's_sign": {"agree": 2, "disagree": 0}, "on_each_pair's_order": {"agree": 0, "disagree": 0, "too_close_to_tell": 1}}, "rev-vdW-DF2 against r²SCAN+rVV10": {"on_each_member's_sign": {"agree": 2, "disagree": 0}, "on_each_pair's_order": {"agree": 1, "disagree": 0}, "mean_difference": 0.115, "mean_absolute_difference_as_percent_of_the_mean_size": 16.4, "mean_absolute_difference_in_changes_between_members_as_percent_of_their_mean_size": 35.0}, "optB88-vdW against r²SCAN+rVV10": {"on_each_member's_sign": {"agree": 2, "disagree": 0}, "on_each_pair's_order": {"agree": 1, "disagree": 0}, "mean_difference": -0.22, "mean_absolute_difference_as_percent_of_the_mean_size": 31.4, "mean_absolute_difference_in_changes_between_members_as_percent_of_their_mean_size": 30.0}, "HSE06-D3(BJ) against r²SCAN+rVV10": {"on_each_member's_sign": {"agree": 2, "disagree": 0}, "on_each_pair's_order": {"agree": 0, "disagree": 0, "too_close_to_tell": 1}, "mean_difference": -0.125, "mean_absolute_difference_as_percent_of_the_mean_size": 17.9, "mean_absolute_difference_in_changes_between_members_as_percent_of_their_mean_size": 75.0}, "ωB97M-V against r²SCAN+rVV10": {"on_each_member's_sign": {"agree": 2, "disagree": 0}, "on_each_pair's_order": {"agree": 1, "disagree": 0}, "mean_difference": -0.095, "mean_absolute_difference_as_percent_of_the_mean_size": 13.6, "mean_absolute_difference_in_changes_between_members_as_percent_of_their_mean_size": 5.0}}}, {"quantity": "the energy of the fastest reaction's top on the full layer, from the reactants, in eV", "methods_and_checks": ["Plane-wave PAW DFT on slabs in the DFT code. Learned potentials proposed the structures, r²SCAN+rVV10 converged them, and any other method is a single point on those. Energies have no zero-point terms. Each member has the fastest of its searched reactions, by transition-state theory at 250 °C and 10 Pa, so the sort can change along the series. A product can fall back until its by-product leaves, or until a further step uses it up, which is assumed to take a second. An H atom that splits off an arriving molecule on a metal is assumed not to return. The layer is one packing in a small periodic cell, on an ideal slab, and a missing molecule repeats in every cell. A real layer has a range of gaps, and boundaries and dirt, and can spread aside to make room. A co-reactant can also change it, as by hydrolysing a silane's remaining ligands. So these numbers don't say whether a real film grows. No barrier in a layer has been checked against a measurement. Forty cases on layers were searched again, from another seed and with twice the effort. In r²SCAN+rVV10, 76 bound states moved by 0.06 eV on average (5% of the binding), and three were lower by 0.2 to 0.9 eV. 126 reactions' tops moved by 0.15 eV (13% of their mean distance from the gas's level): 12 were lower by 0.2 to 1.3 eV, and 14 higher by 0.2 to 1.0. So the fastest rate at 250 °C moved over a hundredfold on 17 of 75 faces. Both searches share their potentials and their rules for sites, and can miss the same path. These are calculated steps on ideal slabs, and no forecast of whether or where a film grows, even where the methods agree. A rule that we built on such steps called 22 of 50 published cases of selective deposition rightly (44%), where always saying “no selectivity” gets 25."], "members": [{"member": "Hf(NMe₂)₄ [tetrakis(dimethylamido)hafnium]", "note": "O–H* + Hf(NMe₂)₄ → O–Hf(NMe₂)₃* + HNMe₂. Its top is a constrained structure, and no saddle. Somewhere on its path other bonds changed too, or an inhibitor was pushed up.", "r²SCAN+rVV10": 0.25, "rev-vdW-DF2": 0.33, "optB88-vdW": -0.12, "HSE06-D3(BJ)": 0.32, "ωB97M-V": 0.19}, {"member": "HfCl₄ [hafnium tetrachloride]", "note": "O–H* + HfCl₄ → O–HfCl₃* + HCl. Its top is a constrained structure, and no saddle. Somewhere on its path other bonds changed too, or an inhibitor was pushed up.", "r²SCAN+rVV10": -0.2, "rev-vdW-DF2": 0.04, "optB88-vdW": -0.18, "HSE06-D3(BJ)": -0.48, "ωB97M-V": -0.22}], "agreement": {"margin": 0.1, "all methods": {"on_each_member's_sign": {"agree": 0, "disagree": 1, "too_close_to_tell": 1}, "on_each_pair's_order": {"agree": 0, "disagree": 0, "too_close_to_tell": 1}}, "rev-vdW-DF2 against r²SCAN+rVV10": {"on_each_member's_sign": {"agree": 1, "disagree": 0, "too_close_to_tell": 1}, "on_each_pair's_order": {"agree": 1, "disagree": 0}, "mean_difference": 0.16, "mean_absolute_difference_as_percent_of_the_mean_size": 71.1, "mean_absolute_difference_in_changes_between_members_as_percent_of_their_mean_size": 35.6}, "optB88-vdW against r²SCAN+rVV10": {"on_each_member's_sign": {"agree": 1, "disagree": 1}, "on_each_pair's_order": {"agree": 0, "disagree": 0, "too_close_to_tell": 1}, "mean_difference": -0.175, "mean_absolute_difference_as_percent_of_the_mean_size": 86.7, "mean_absolute_difference_in_changes_between_members_as_percent_of_their_mean_size": 86.7}, "HSE06-D3(BJ) against r²SCAN+rVV10": {"on_each_member's_sign": {"agree": 2, "disagree": 0}, "on_each_pair's_order": {"agree": 1, "disagree": 0}, "mean_difference": -0.105, "mean_absolute_difference_as_percent_of_the_mean_size": 77.8, "mean_absolute_difference_in_changes_between_members_as_percent_of_their_mean_size": 77.8}, "ωB97M-V against r²SCAN+rVV10": {"on_each_member's_sign": {"agree": 2, "disagree": 0}, "on_each_pair's_order": {"agree": 1, "disagree": 0}, "mean_difference": -0.04, "mean_absolute_difference_as_percent_of_the_mean_size": 17.8, "mean_absolute_difference_in_changes_between_members_as_percent_of_their_mean_size": 8.9}}}, {"quantity": "the whole precursor's adsorption energy on the layer with one molecule missing, in eV", "methods_and_checks": ["Plane-wave PAW DFT on slabs in the DFT code. Learned potentials proposed the structures, r²SCAN+rVV10 converged them, and any other method is a single point on those. Energies have no zero-point terms. Each member has the fastest of its searched reactions, by transition-state theory at 250 °C and 10 Pa, so the sort can change along the series. A product can fall back until its by-product leaves, or until a further step uses it up, which is assumed to take a second. An H atom that splits off an arriving molecule on a metal is assumed not to return. The layer is one packing in a small periodic cell, on an ideal slab, and a missing molecule repeats in every cell. A real layer has a range of gaps, and boundaries and dirt, and can spread aside to make room. A co-reactant can also change it, as by hydrolysing a silane's remaining ligands. So these numbers don't say whether a real film grows. No barrier in a layer has been checked against a measurement. Forty cases on layers were searched again, from another seed and with twice the effort. In r²SCAN+rVV10, 76 bound states moved by 0.06 eV on average (5% of the binding), and three were lower by 0.2 to 0.9 eV. 126 reactions' tops moved by 0.15 eV (13% of their mean distance from the gas's level): 12 were lower by 0.2 to 1.3 eV, and 14 higher by 0.2 to 1.0. So the fastest rate at 250 °C moved over a hundredfold on 17 of 75 faces. Both searches share their potentials and their rules for sites, and can miss the same path. These are calculated steps on ideal slabs, and no forecast of whether or where a film grows, even where the methods agree. A rule that we built on such steps called 22 of 50 published cases of selective deposition rightly (44%), where always saying “no selectivity” gets 25."], "members": [{"member": "Hf(NMe₂)₄ [tetrakis(dimethylamido)hafnium]", "r²SCAN+rVV10": -1.36, "rev-vdW-DF2": -1.08, "optB88-vdW": -1.57, "HSE06-D3(BJ)": -1.52, "ωB97M-V": -1.41}, {"member": "HfCl₄ [hafnium tetrachloride]", "r²SCAN+rVV10": -2.17, "rev-vdW-DF2": -1.78, "optB88-vdW": -2.08, "HSE06-D3(BJ)": -2.46, "ωB97M-V": -2.3}], "agreement": {"margin": 0.1, "all methods": {"on_each_member's_sign": {"agree": 2, "disagree": 0}, "on_each_pair's_order": {"agree": 1, "disagree": 0}}, "rev-vdW-DF2 against r²SCAN+rVV10": {"on_each_member's_sign": {"agree": 2, "disagree": 0}, "on_each_pair's_order": {"agree": 1, "disagree": 0}, "mean_difference": 0.335, "mean_absolute_difference_as_percent_of_the_mean_size": 19.0, "mean_absolute_difference_in_changes_between_members_as_percent_of_their_mean_size": 13.6}, "optB88-vdW against r²SCAN+rVV10": {"on_each_member's_sign": {"agree": 2, "disagree": 0}, "on_each_pair's_order": {"agree": 1, "disagree": 0}, "mean_difference": -0.06, "mean_absolute_difference_as_percent_of_the_mean_size": 8.5, "mean_absolute_difference_in_changes_between_members_as_percent_of_their_mean_size": 37.0}, "HSE06-D3(BJ) against r²SCAN+rVV10": {"on_each_member's_sign": {"agree": 2, "disagree": 0}, "on_each_pair's_order": {"agree": 1, "disagree": 0}, "mean_difference": -0.225, "mean_absolute_difference_as_percent_of_the_mean_size": 12.7, "mean_absolute_difference_in_changes_between_members_as_percent_of_their_mean_size": 16.0}, "ωB97M-V against r²SCAN+rVV10": {"on_each_member's_sign": {"agree": 2, "disagree": 0}, "on_each_pair's_order": {"agree": 1, "disagree": 0}, "mean_difference": -0.09, "mean_absolute_difference_as_percent_of_the_mean_size": 5.1, "mean_absolute_difference_in_changes_between_members_as_percent_of_their_mean_size": 9.9}}}, {"quantity": "the energy of the fastest reaction's top on the layer with one molecule missing, from the reactants, in eV", "methods_and_checks": ["Plane-wave PAW DFT on slabs in the DFT code. Learned potentials proposed the structures, r²SCAN+rVV10 converged them, and any other method is a single point on those. Energies have no zero-point terms. Each member has the fastest of its searched reactions, by transition-state theory at 250 °C and 10 Pa, so the sort can change along the series. A product can fall back until its by-product leaves, or until a further step uses it up, which is assumed to take a second. An H atom that splits off an arriving molecule on a metal is assumed not to return. The layer is one packing in a small periodic cell, on an ideal slab, and a missing molecule repeats in every cell. A real layer has a range of gaps, and boundaries and dirt, and can spread aside to make room. A co-reactant can also change it, as by hydrolysing a silane's remaining ligands. So these numbers don't say whether a real film grows. No barrier in a layer has been checked against a measurement. Forty cases on layers were searched again, from another seed and with twice the effort. In r²SCAN+rVV10, 76 bound states moved by 0.06 eV on average (5% of the binding), and three were lower by 0.2 to 0.9 eV. 126 reactions' tops moved by 0.15 eV (13% of their mean distance from the gas's level): 12 were lower by 0.2 to 1.3 eV, and 14 higher by 0.2 to 1.0. So the fastest rate at 250 °C moved over a hundredfold on 17 of 75 faces. Both searches share their potentials and their rules for sites, and can miss the same path. These are calculated steps on ideal slabs, and no forecast of whether or where a film grows, even where the methods agree. A rule that we built on such steps called 22 of 50 published cases of selective deposition rightly (44%), where always saying “no selectivity” gets 25."], "members": [{"member": "Hf(NMe₂)₄ [tetrakis(dimethylamido)hafnium]", "note": "O–H* + Hf(NMe₂)₄ → O–Hf(NMe₂)₃* + HNMe₂. Its top is a constrained structure, and no saddle. Somewhere on its path other bonds changed too, or an inhibitor was pushed up.", "r²SCAN+rVV10": -1.35, "rev-vdW-DF2": -1.07, "optB88-vdW": -1.56, "HSE06-D3(BJ)": -1.52, "ωB97M-V": -1.39}, {"member": "HfCl₄ [hafnium tetrachloride]", "note": "O–H* + HfCl₄ → O–HfCl₃* + HCl.", "r²SCAN+rVV10": -1.28, "rev-vdW-DF2": -0.89, "optB88-vdW": -1.14, "HSE06-D3(BJ)": -1.46, "ωB97M-V": -1.32}], "agreement": {"margin": 0.1, "all methods": {"on_each_member's_sign": {"agree": 2, "disagree": 0}, "on_each_pair's_order": {"agree": 0, "disagree": 0, "too_close_to_tell": 1}}, "rev-vdW-DF2 against r²SCAN+rVV10": {"on_each_member's_sign": {"agree": 2, "disagree": 0}, "on_each_pair's_order": {"agree": 0, "disagree": 0, "too_close_to_tell": 1}, "mean_difference": 0.335, "mean_absolute_difference_as_percent_of_the_mean_size": 25.5, "mean_absolute_difference_in_changes_between_members_as_percent_of_their_mean_size": null}, "optB88-vdW against r²SCAN+rVV10": {"on_each_member's_sign": {"agree": 2, "disagree": 0}, "on_each_pair's_order": {"agree": 0, "disagree": 0, "too_close_to_tell": 1}, "mean_difference": -0.035, "mean_absolute_difference_as_percent_of_the_mean_size": 13.3, "mean_absolute_difference_in_changes_between_members_as_percent_of_their_mean_size": null}, "HSE06-D3(BJ) against r²SCAN+rVV10": {"on_each_member's_sign": {"agree": 2, "disagree": 0}, "on_each_pair's_order": {"agree": 0, "disagree": 0, "too_close_to_tell": 1}, "mean_difference": -0.175, "mean_absolute_difference_as_percent_of_the_mean_size": 13.3, "mean_absolute_difference_in_changes_between_members_as_percent_of_their_mean_size": null}, "ωB97M-V against r²SCAN+rVV10": {"on_each_member's_sign": {"agree": 2, "disagree": 0}, "on_each_pair's_order": {"agree": 0, "disagree": 0, "too_close_to_tell": 1}, "mean_difference": -0.04, "mean_absolute_difference_as_percent_of_the_mean_size": 3.0, "mean_absolute_difference_in_changes_between_members_as_percent_of_their_mean_size": null}}}]}